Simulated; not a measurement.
{"material": "amorphous SiO₂/largely crystalline HfO₂ with an oxide layer of Gd", "family": "dipole layers between amorphous silica and largely crystalline hafnia", "design": {"dopant": "Gd", "codopant": null, "share": 50}, "added_cations_1e14_per_cm2": {"Gd": 7.26}, "method": "Learned potentials made this structure. NEP89 quenched the two films, and PET-MAD relaxed them, and then, with every mass set to 25 u, melted the middle of the stack at 5000 K, held it at 3200 K for 4.5 ps, cooled it to 1400 K in 9 ps and then to 100 K, and relaxed it. r²SCAN in VASP at 420 eV (PAW, Γ point, dipole correction) then relaxed it for up to 12 steps, towards 0.12 eV/Å. Atoms tagged 0 stayed where the potentials put them, and those tagged 2 moved as one body. A threshold shift is the vacuum step of a blank, which is the same stack with a layer of HfO₂, less this stack's. The learned potential is poor for open 4f shells, so it melted Y in place of Gd, and only the DFT relaxation tells the two apart. There Gd is trivalent, with its 4f electrons held in the core, so their levels are left out of the gap. Our DFT code has no PAW file of Eu, Gd or Yb with 4f in the core, so VASP calculated these cells. The undoped ones are our DFT code's.", "check_against_measurements": "This method missed its check: for six elements, differences between mean shifts were 0.32 V off, where 0.25 was allowed and predicting no change gives 0.44. That supports a large change's direction, and not its size. The other quantities are unchecked. Measured with Gd alone, in other stacks: about −0.35 V from a cap of unknown dose, though +0.11 V without the gate's silicon overlayer (Caraveo-Frescas et al., Applied Physics Letters, 2012).", "limits": "There is no silicon channel, gate metal or fixed charge, and the layer was put at the interface by hand. The potentials have no explicit long-range electrostatics. PET-MAD's energies favour large dipoles more than r²SCAN's do, so it probably exaggerates differences between layers. The slab's free faces can set its gap. The melt's height is fixed by an assumed volume for each oxide, which the added thickness mostly repeats.", "note": "This is one small glass. Its step scatters from glass to glass by 0.6 to 1.2 V, depending on the layer, so only the mean of many is a prediction. A state's shares are of its weight inside VASP's PAW spheres, and another division would give other shares.", "zero_of_the_shifts": "The blank only adds HfO₂ to HfO₂, which should shift nothing, yet its vacuum step lies 0.26 ± 0.05 V from that of the stack with no layer, for an unknown cause. So the zero of these shifts is unsure by about that much, and those from the blank were mostly more negative than the measured ones.", "threshold_shift_of_all_cells_V": {"mean": -0.396, "standard_error": 0.07, "cells": 127, "mean_from_the_stack_with_no_layer": -0.132}, "r2SCAN": {"vacuum_step_hafnia_less_silica_eV": -1.314, "slab_gap_eV": 4.094, "highest_filled_state_shares": {"O": 0.93, "Si": 0.0, "Hf": 0.06, "Gd": 0.01}, "lowest_empty_state_shares": {"O": 0.19, "Si": 0.01, "Hf": 0.49, "Gd": 0.3}, "threshold_shift_V": 0.547, "largest_force_left_eV_per_angstrom": 0.593, "dopants": {"Gd": {"effective_coordination_number": 5.04, "oxygen_bond_angstrom": 2.264, "share_of_its_oxygens_on_Si": 0.53, "share_of_its_oxygens_on_Hf": 0.47}}, "Si_O_Si_bridges": 41, "oxygens_on_one_Si": 14, "O_O_bonds": 0}, "structure_from_the_learned_potentials": {"cell_angstrom": [10.5, 10.5, 30.0], "elements": "O Si Si O O Si Si O O Si O O O O O O Si Si O O O O O Si O O O O O Si O O Si Si Si O O O O O Si O Si O O Si O Si O O O O O O Si Si Si O Si O Si O O O O O Si Si Si O O O O O Hf O O O O O Hf O Hf O Hf O O O O Hf O O O O O Hf O Hf Hf O Hf O O Hf Hf O O O O Hf O O Hf O O Hf Hf O Hf Hf O Hf Hf O O O Hf O O O O Hf O Hf O O Hf Hf O O O O O O O Gd O Gd Gd O O O O Gd Gd O Gd O O Gd O Gd O O", "tags": "10001001011011011111001100001111101001110010110010011001110010110010011122221221212122121122222112222121121211221221121211111121211221122211111111111111111111111111", "positions_angstrom": [[7.742, 3.393, 14.326], [0.858, 0.258, 6.878], [0.683, 7.931, 6.531], [0.767, 7.976, 8.161], [3.619, 2.267, 10.151], [5.648, 7.048, 6.785], [1.409, 3.101, 6.944], [6.746, 5.894, 11.583], [6.904, 7.275, 5.733], [1.291, 1.108, 12.43], [10.113, 8.934, 13.151], [8.52, 2.298, 8.406], [1.313, 3.681, 10.922], [5.178, 0.341, 11.583], [2.857, 6.079, 8.25], [2.397, 2.092, 13.022], [0.717, 5.054, 11.493], [5.042, 1.853, 10.783], [8.633, 7.611, 11.535], [2.317, 8.468, 9.865], [10.346, 3.455, 6.685], [1.143, 9.414, 5.997], [1.887, 10.102, 12.874], [9.331, 9.034, 11.735], [4.306, 6.373, 6.129], [8.108, 4.556, 7.184], [7.948, 8.412, 7.818], [8.141, 2.042, 5.933], [7.922, 10.01, 11.87], [7.543, 2.522, 9.696], [1.825, 7.81, 14.33], [1.49, 6.176, 10.589], [5.296, 6.836, 11.816], [8.178, 8.204, 6.197], [6.343, 9.681, 11.364], [1.36, 10.481, 8.401], [1.685, 6.778, 6.003], [10.294, 1.246, 12.976], [6.437, 9.331, 9.813], [0.981, 5.202, 13.053], [8.206, 0.493, 6.486], [6.148, 6.028, 7.933], [3.743, 4.122, 15.806], [6.993, 0.261, 7.581], [4.476, 3.383, 14.556], [1.054, 9.226, 13.983], [1.627, 2.932, 8.531], [8.802, 3.104, 7.01], [10.232, 9.35, 10.394], [5.395, 8.51, 7.514], [6.852, 3.969, 9.436], [8.201, 2.384, 11.125], [4.183, 6.698, 10.61], [9.749, 0.4, 7.001], [2.838, 5.842, 6.656], [1.984, 2.495, 10.062], [8.329, 6.147, 10.994], [9.546, 5.16, 11.39], [6.639, 9.308, 8.25], [1.596, 1.596, 6.31], [1.024, 3.122, 16.992], [2.412, 4.269, 6.371], [5.762, 8.372, 12.086], [6.163, 1.628, 9.656], [9.667, 7.594, 6.007], [8.064, 9.692, 5.492], [2.72, 6.864, 9.767], [0.899, 9.18, 9.252], [7.376, 5.182, 8.502], [8.3, 6.149, 9.388], [10.49, 4.084, 16.163], [1.36, 1.167, 10.767], [4.606, 6.573, 22.697], [4.275, 8.322, 24.508], [3.127, 10.073, 24.082], [7.084, 4.823, 24.462], [7.836, 1.01, 16.572], [9.528, 8.326, 24.505], [7.127, 10.076, 22.502], [1.296, 3.634, 18.483], [0.463, 1.323, 22.975], [8.459, 0.684, 19.774], [5.72, 4.822, 22.983], [7.81, 5.804, 16.006], [3.13, 3.073, 24.079], [1.832, 4.828, 24.458], [3.013, 8.551, 20.353], [7.133, 6.567, 22.5], [3.693, 2.953, 19.814], [7.066, 9.846, 20.445], [4.603, 3.073, 22.689], [4.601, 10.076, 22.697], [9.854, 6.577, 22.692], [1.831, 1.323, 24.448], [9.528, 4.828, 24.508], [1.654, 10.074, 20.307], [6.281, 2.912, 18.821], [8.383, 6.573, 24.085], [5.718, 1.325, 22.987], [9.526, 1.319, 24.503], [8.381, 3.074, 24.09], [8.398, 4.607, 20.454], [1.878, 3.077, 22.496], [1.774, 3.107, 20.304], [7.428, 7.315, 17.14], [7.133, 3.074, 22.504], [4.744, 1.134, 17.058], [9.854, 3.077, 22.7], [8.369, 8.278, 20.508], [9.321, 0.737, 17.891], [9.847, 10.073, 22.687], [7.086, 8.323, 24.454], [9.82, 8.134, 19.056], [1.878, 10.07, 22.495], [1.882, 6.573, 22.495], [7.772, 2.787, 20.103], [7.389, 6.33, 20.395], [4.272, 1.328, 24.508], [4.479, 8.149, 19.057], [3.13, 6.572, 24.083], [8.587, 6.55, 18.639], [4.846, 1.365, 19.061], [1.839, 6.699, 20.303], [4.013, 10.06, 15.084], [1.042, 4.876, 20.868], [0.826, 1.398, 20.82], [0.468, 4.827, 22.981], [8.622, 9.012, 17.608], [1.834, 8.325, 24.452], [6.049, 6.776, 18.578], [0.541, 8.335, 20.85], [8.381, 10.072, 24.084], [7.084, 1.327, 24.463], [6.106, 0.026, 16.027], [5.801, 8.222, 20.852], [4.274, 4.819, 24.502], [0.467, 8.327, 22.977], [5.716, 8.324, 22.983], [6.389, 0.704, 14.223], [6.03, 1.217, 20.812], [5.864, 5.047, 20.855], [0.556, 1.563, 17.059], [5.735, 9.906, 18.861], [2.982, 0.464, 19.079], [3.517, 6.298, 19.363], [8.232, 3.721, 16.441], [3.038, 5.582, 15.489], [4.226, 1.282, 13.66], [6.048, 4.349, 13.409], [0.387, 9.929, 18.709], [4.9, 4.434, 16.858], [8.938, 2.709, 18.389], [5.39, 2.775, 12.063], [4.002, 7.793, 15.199], [8.238, 1.616, 13.114], [3.531, 8.506, 17.308], [2.508, 0.017, 16.798], [6.14, 8.473, 16.01], [4.85, 6.305, 13.273], [4.852, 4.679, 18.98], [0.922, 9.934, 15.409], [0.982, 5.823, 14.964], [2.502, 3.098, 16.237], [0.825, 6.938, 18.65]]}, "structure_after_r2SCAN": {"cell_angstrom": [10.5, 10.5, 30.0], "elements": "O Si Si O O Si Si O O Si O O O O O O Si Si O O O O O Si O O O O O Si O O Si Si Si O O O O O Si O Si O O Si O Si O O O O O O Si Si Si O Si O Si O O O O O Si Si Si O O O O O Hf O O O O O Hf O Hf O Hf O O O O Hf O O O O O Hf O Hf Hf O Hf O O Hf Hf O O O O Hf O O Hf O O Hf Hf O Hf Hf O Hf Hf O O O Hf O O O O Hf O Hf O O Hf Hf O O O O O O O Gd O Gd Gd O O O O Gd Gd O Gd O O Gd O Gd O O", "tags": "10001001011011011111001100001111101001110010110010011001110010110010011122221221212122121122222112222121121211221221121211111121211221122211111111111111111111111111", "positions_angstrom": [[7.77, 3.42, 14.324], [0.858, 0.258, 6.878], [0.683, 7.931, 6.531], [0.767, 7.976, 8.161], [3.549, 2.152, 10.132], [5.648, 7.048, 6.785], [1.409, 3.101, 6.944], [6.744, 5.909, 11.455], [6.904, 7.275, 5.733], [1.217, 1.078, 12.41], [10.234, 8.756, 13.034], [8.52, 2.298, 8.406], [1.343, 3.724, 10.906], [5.165, 0.294, 11.47], [2.857, 6.079, 8.25], [2.209, 2.12, 13.08], [0.694, 5.078, 11.475], [5.018, 1.787, 10.674], [8.625, 7.605, 11.469], [2.319, 8.484, 9.859], [10.346, 3.455, 6.685], [1.143, 9.414, 5.997], [1.962, 10.119, 12.79], [9.347, 9.01, 11.701], [4.306, 6.373, 6.129], [8.108, 4.556, 7.184], [7.948, 8.412, 7.818], [8.141, 2.042, 5.933], [7.935, 9.962, 11.862], [7.523, 2.507, 9.677], [2.03, 7.756, 14.054], [1.466, 6.211, 10.582], [5.309, 6.824, 11.716], [8.178, 8.204, 6.197], [6.358, 9.656, 11.362], [1.36, 10.481, 8.401], [1.685, 6.778, 6.003], [10.231, 0.966, 12.967], [6.482, 9.296, 9.813], [0.867, 5.234, 13.036], [8.206, 0.493, 6.486], [6.148, 6.028, 7.933], [3.802, 4.185, 15.508], [6.993, 0.261, 7.581], [4.39, 3.349, 14.252], [1.164, 9.116, 13.824], [1.627, 2.932, 8.531], [8.802, 3.104, 7.01], [10.218, 9.364, 10.357], [5.395, 8.51, 7.514], [6.852, 3.969, 9.436], [8.153, 2.342, 11.115], [4.179, 6.702, 10.545], [9.749, 0.4, 7.001], [2.838, 5.842, 6.656], [1.939, 2.497, 10.06], [8.344, 6.149, 10.923], [9.527, 5.125, 11.308], [6.639, 9.308, 8.25], [1.596, 1.596, 6.31], [1.248, 3.0, 16.73], [2.412, 4.269, 6.371], [5.745, 8.352, 12.078], [6.139, 1.629, 9.545], [9.667, 7.594, 6.007], [8.064, 9.692, 5.492], [2.699, 6.874, 9.75], [0.899, 9.18, 9.252], [7.376, 5.182, 8.502], [8.342, 6.155, 9.319], [10.747, 3.978, 15.902], [1.238, 1.209, 10.761], [4.965, 6.424, 22.304], [4.635, 8.174, 24.115], [3.486, 9.924, 23.689], [7.443, 4.674, 24.068], [8.056, 0.636, 16.135], [9.888, 8.177, 24.112], [7.486, 9.928, 22.109], [1.328, 3.406, 18.273], [0.822, 1.174, 22.582], [8.76, 0.476, 19.323], [6.079, 4.674, 22.59], [8.66, 6.045, 15.596], [3.489, 2.924, 23.686], [2.191, 4.68, 24.065], [3.302, 8.397, 19.992], [7.492, 6.418, 22.107], [3.984, 2.859, 19.366], [7.38, 9.71, 20.053], [4.962, 2.924, 22.296], [4.961, 9.927, 22.304], [10.213, 6.428, 22.299], [2.19, 1.174, 24.055], [9.887, 4.68, 24.115], [1.947, 9.918, 19.97], [6.559, 2.761, 18.368], [8.742, 6.425, 23.692], [6.077, 1.176, 22.594], [9.885, 1.17, 24.11], [8.74, 2.925, 23.697], [8.628, 4.421, 19.933], [2.237, 2.928, 22.102], [2.101, 2.949, 19.971], [7.812, 7.331, 16.75], [7.492, 2.925, 22.111], [4.934, 1.06, 16.753], [10.213, 2.928, 22.307], [8.668, 8.142, 20.104], [9.586, 0.54, 17.404], [10.206, 9.924, 22.294], [7.446, 8.174, 24.061], [10.15, 7.988, 18.714], [2.237, 9.922, 22.102], [2.241, 6.424, 22.102], [8.046, 2.587, 19.651], [7.672, 6.194, 19.986], [4.631, 1.179, 24.114], [4.798, 7.988, 18.742], [3.489, 6.423, 23.69], [8.887, 6.424, 18.254], [5.116, 1.239, 18.708], [2.156, 6.546, 19.925], [4.108, 9.902, 14.883], [1.397, 4.735, 20.514], [1.138, 1.237, 20.474], [0.828, 4.678, 22.588], [8.983, 8.872, 17.248], [2.194, 8.176, 24.059], [6.398, 6.661, 18.197], [0.842, 8.168, 20.469], [8.74, 9.924, 23.691], [7.443, 1.179, 24.07], [6.206, -0.137, 15.741], [6.131, 8.087, 20.471], [4.633, 4.67, 24.109], [0.826, 8.178, 22.584], [6.075, 8.176, 22.59], [6.352, 0.624, 13.974], [6.38, 1.098, 20.411], [6.151, 4.936, 20.451], [0.794, 1.44, 16.638], [6.028, 9.778, 18.474], [3.28, 0.367, 18.846], [3.821, 6.16, 18.994], [8.561, 3.915, 16.281], [2.948, 5.547, 15.324], [4.118, 1.204, 13.514], [6.071, 4.29, 13.258], [0.727, 9.776, 18.33], [5.161, 4.708, 16.264], [9.157, 2.476, 17.94], [5.373, 2.726, 11.926], [4.111, 7.587, 14.969], [8.223, 1.582, 13.144], [3.753, 8.374, 17.103], [2.635, -0.17, 16.602], [6.381, 8.331, 15.708], [4.877, 6.231, 13.154], [5.165, 4.564, 18.503], [0.925, 9.671, 15.308], [0.8, 5.985, 14.927], [2.807, 3.073, 16.213], [1.113, 6.766, 18.275]]}, "run_times": ["melt and quench of 2 cells with the learned potential PET-MAD, 64 runs (164 atoms): 2,354 to 4,982 s each on 4 vCPUs (AMD EPYC, Intel Xeon).", "r²SCAN relaxation in VASP, 128 runs (164 atoms): 1,077 to 14,718 s each on 16 vCPUs (AMD EPYC, Intel Xeon).", "HSE06 single point in VASP, 4 runs (164 atoms): 1,086 to 1,858 s each on 16 vCPUs (AMD EPYC)."]}